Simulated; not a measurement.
{"formula": "LaPdSiN", "space_group": "P4/nmm", "property": "optical response and colour of a metal", "method": {"name": "r²SCAN", "program": "dft", "known_error": "In our tests on 21 metals, its reflectance near 633 nm missed the measured one by 4 percentage points in the median, but by 19 to 28 in copper, TiN and AuAl₂, and in an earlier test by 38 in VN."}, "notes": ["The spectrum is that of independent particles, without local fields or spin–orbit coupling. The free electrons' damping isn't calculated, but taken as 0.1 eV. The transitions between bands are smeared by 0.1 eV, and their lifetimes, which would smooth peaks and dips, are left out.", "A reflectance is a flat surface's at normal incidence, and the colour is that of its mirror reflection in daylight. They and ε are means over polarisations. The film is free-standing and has that mean ε, and the sunlight is AM1.5G. The sphere is far smaller than the wavelength, and a value for a range is a mean over photon energy. The dip is the lowest clear local minimum from 390 to 750 nm, and its place is only rough.", "r²SCAN misplaces the f levels of La, so the transitions from or to them are unreliable.", "The lowest plasmon is taken as the first energy at which ε₁ rises through zero with an ε₂ under 2, or under 5 if that zero is sharp. The strongest peak of energy loss can lie far higher. Over 8 eV ε₁ often grazes zero, so the plasmon can be many eV wide, and another zero could have counted. Its energy hasn't been tested against measurement."], "structure": {"origin_choice": 2, "cell": {"a": 3.962, "c": 8.529}, "sites": [["La", "2c", 0.25, 0.25, 0.3468], ["Pd", "2a", 0.75, 0.25, 0], ["Si", "2c", 0.25, 0.25, 0.8361], ["N", "2c", 0.25, 0.25, 0.6316]], "relaxed_in": "r²SCAN", "starting_structure": "a calculated one from the Alexandria database"}, "values": {"unscreened_plasma_energy_of_free_electrons_eV": 3.97, "least_unscreened_plasma_energy_over_polarisations_eV": 3.53, "polarisation_of_plasmon_and_onset": "across c", "lowest_plasmon_eV": 12.03, "interband_onset_eV": null, "reflectance_percent": {"450 nm": 25, "550 nm": 29, "633 nm": 28, "650 nm": 28}, "permittivity_at_633_nm": {"ε1": 2.8, "ε2": 6.2}, "dip_in_reflectance": {"wavelength_nm": 470, "reflectance_percent": 25}, "interband_ε2": {"0.5 eV": 25, "0.75 eV": 29, "1 eV": 12, "1.25 eV": 7.4, "1.5 eV": 6.2, "2 eV": 6.0, "3 eV": 5.7, "5 eV": 6.7}, "colour_CIELAB": {"L*": 60, "a*": -2, "b*": 5, "C*": 5}, "sunlight_absorbed_by_an_opaque_piece_percent": 57, "daylight_through_a_10_nm_film_percent": 53, "width_of_hyperbolic_range_eV": 0.0, "absorption_of_a_small_sphere_in_water_um2_per_um3": {"400 to 700 nm": 17, "700 to 1350 nm": 15}, "mean_interband_ε2_from_800_to_2500_nm": 16}, "ground_state": {"method": "r²SCAN", "program": "dft", "energy_above_hull_meV_per_atom": 0, "magnetic_order": "none"}, "notes_on_the_results": {"notes": ["The free electrons' plasma energy is 3.97 eV (4.2 across c and 3.5 along c). The plasmon is given for light polarised across c, where the crystal conducts best. That polarisation's ε₁ first rises through zero at 1.68 eV, but with an ε₂ of 5.5 that is too damped to count as a plasmon. The lowest zero that is sharp, or has little loss, is the plasmon at 12.03 eV.", "Up to 8 eV, the mean ε₂ of the transitions between bands has local peaks of 32 at 0.6 eV and 7.8 at 3.7 eV. For light polarised across c, the ε₂ of the transitions between bands is already over 1 at 0.3 eV, the lowest energy that is looked at, so no onset is given. A clear window, in which it stays under 1 just above the plasmon, is looked for only where the plasmon lies under 5 eV.", "At 633 nm, depending on the polarisation, it reflects 27% across c and 31% along c, a contrast of 4 points.", "Between 0.5 and 5 eV, a small sphere of it in water absorbs with its most prominent peak at 1.50 eV, where its cross-section for each volume is 22 μm² per μm³ and ε is −2.0 + 6.2i for the polarisation that absorbs most. By 5 eV that cross-section has risen further, to 43. The sphere's plasmon needs ε₁ near −3.5 and a small ε₂.", "From 6.34 eV to 7.06 eV, ε₁ is negative for one polarisation and positive for another, and that is the widest of several such stretches. But to count as hyperbolic it has to be larger in size than ε₂ in both, and no such range is 0.05 eV wide. Within that stretch it comes nearest at 6.68 eV, where ε is 2.3 + 6.7i across c and −1.5 + 5.5i along c."]}, "run_times": {"this_property": ["r²SCAN single point with independent-particle optics (8 atoms, 432 k-points, 75 empty bands): 14 min on 4 vCPUs (AMD EPYC)."]}}